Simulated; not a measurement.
{"formula": "K2Cu2ThS4", "space_group": "C2/m", "property": "infrared spectrum", "method": {"name": "r²SCAN, from the harmonic vibrations at Γ and the Born charges", "program": "dft", "known_error": "In our tests of r²SCAN on 200 measured infrared and Raman lines of 41 crystals, half of the frequencies were within 1.6% and nine in ten within 7%, soft ones worst, but no intensity was compared with a measurement."}, "notes": ["By symmetry, the optical modes are 8Ag + 4Bg, seen in Raman spectra alone; and 4Au + 8Bu, seen in infrared spectra alone.", "Only a few kinds of bond are examined in naming a mode's motion, so it may also stretch others.", "The lines are at their harmonic, transverse frequencies. Stability away from Γ wasn't calculated. Intensities are areas, averaged over directions and for a mole of the formula as it's written. A relative one has the largest as 100, and is null where symmetry forbids the line. Brackets give the direction of the field that is absorbed. Only the main shares of the kinetic energy are given.", "The values leave out spin–orbit coupling.", "The remaining notes are on the crystal's structure and ground state.", "r²SCAN puts Cu's and Ag's filled d levels too high, so such a compound's gap is typically 0.6 to 1.1 eV too narrow, and can close."], "caution": "Some of these results are doubtful; see the notes after them.", "values": {"infrared_active_lines": 12, "strongest_line_cm-1": 171, "its_intensity_km_per_mol": 479, "total_intensity_km_per_mol": 2391, "highest_polar_longitudinal_frequency_cm-1": 308, "lines": [{"frequency_cm-1": 73, "symmetry": "Bg", "relative_intensity": null, "raman_active": true, "kinetic_energy": "Cu 68%, K 16%, S 16%"}, {"frequency_cm-1": 73, "symmetry": "Bu (⊥ b)", "relative_intensity": 2, "raman_active": false, "kinetic_energy": "Cu 39%, K 25%, Th 24%"}, {"frequency_cm-1": 73, "symmetry": "Au (∥ b)", "relative_intensity": 0, "raman_active": false, "kinetic_energy": "Cu 52%, Th 39%"}, {"frequency_cm-1": 86, "symmetry": "Ag", "relative_intensity": null, "raman_active": true, "kinetic_energy": "Cu 70%, S 21%"}, {"frequency_cm-1": 91, "symmetry": "Au (∥ b)", "relative_intensity": 0, "raman_active": false, "kinetic_energy": "K 77%, Cu 17%"}, {"frequency_cm-1": 92, "symmetry": "Bg", "relative_intensity": null, "raman_active": true, "kinetic_energy": "K 82%, Cu 18%"}, {"frequency_cm-1": 99, "symmetry": "Bu (⊥ b)", "relative_intensity": 9, "raman_active": false, "kinetic_energy": "K 52%, Cu 30%"}, {"frequency_cm-1": 101, "symmetry": "Ag", "relative_intensity": null, "raman_active": true, "kinetic_energy": "Cu 90%"}, {"frequency_cm-1": 116, "symmetry": "Ag", "relative_intensity": null, "raman_active": true, "kinetic_energy": "K 87%"}, {"frequency_cm-1": 122, "symmetry": "Bu (⊥ b)", "relative_intensity": 3, "raman_active": false, "kinetic_energy": "Cu 43%, Th 40%"}, {"frequency_cm-1": 135, "symmetry": "Bu (⊥ b)", "relative_intensity": 37, "raman_active": false, "kinetic_energy": "K 85%"}, {"frequency_cm-1": 138, "symmetry": "Ag", "relative_intensity": null, "raman_active": true, "kinetic_energy": "K 95%"}, {"frequency_cm-1": 171, "symmetry": "Au (∥ b)", "relative_intensity": 100, "raman_active": false, "kinetic_energy": "S 81%", "motion": "stretches Cu–S"}, {"frequency_cm-1": 187, "symmetry": "Bu (⊥ b)", "relative_intensity": 69, "raman_active": false, "kinetic_energy": "S 76%, Cu 21%", "motion": "stretches Cu–S"}, {"frequency_cm-1": 201, "symmetry": "Bg", "relative_intensity": null, "raman_active": true, "kinetic_energy": "S 85%", "motion": "stretches Cu–S"}, {"frequency_cm-1": 206, "symmetry": "Ag", "relative_intensity": null, "raman_active": true, "kinetic_energy": "S 78%, Cu 21%", "motion": "stretches Cu–S"}, {"frequency_cm-1": 206, "symmetry": "Bu (⊥ b)", "relative_intensity": 73, "raman_active": false, "kinetic_energy": "S 75%", "motion": "stretches Cu–S"}, {"frequency_cm-1": 208, "symmetry": "Au (∥ b)", "relative_intensity": 100, "raman_active": false, "kinetic_energy": "S 89%"}, {"frequency_cm-1": 229, "symmetry": "Bg", "relative_intensity": null, "raman_active": true, "kinetic_energy": "S 99%"}, {"frequency_cm-1": 241, "symmetry": "Ag", "relative_intensity": null, "raman_active": true, "kinetic_energy": "S 97%"}, {"frequency_cm-1": 254, "symmetry": "Bu (⊥ b)", "relative_intensity": 49, "raman_active": false, "kinetic_energy": "S 79%, Th 16%"}, {"frequency_cm-1": 272, "symmetry": "Bu (⊥ b)", "relative_intensity": 57, "raman_active": false, "kinetic_energy": "S 95%"}, {"frequency_cm-1": 275, "symmetry": "Ag", "relative_intensity": null, "raman_active": true, "kinetic_energy": "S 99%", "motion": "stretches Cu–S"}, {"frequency_cm-1": 310, "symmetry": "Ag", "relative_intensity": null, "raman_active": true, "kinetic_energy": "S 99%"}]}, "structure": {"cell": {"a": 14.533, "b": 4.013, "c": 7.617, "beta": 110.18}, "sites": [["K", "4i", 0.1378, 0, 0.566], ["Cu", "4i", 0.3185, 0, 0.012], ["Th", "2a", 0, 0, 0], ["S", "4i", 0.2028, 0, 0.1728], ["S", "4i", 0.4767, 0, 0.2376]], "relaxed_in": "r²SCAN", "starting_structure": "a measured one from the Crystallography Open Database"}, "ground_state": {"method": "r²SCAN", "program": "dft", "energy_above_hull_meV_per_atom": 1, "magnetic_order": "none"}, "notes_on_the_results": {"notes": ["The second strongest line, at 208 cm⁻¹, is 100% as strong as the strongest, so a small error could make them change places.", "The Born charges, as means over directions and each element's atoms, are 1.29 for K, 0.53 for Cu, 4.74 for Th and −2.09 for S. A line's dipole needn't follow from the mean Born charges, since their principal values run from 1.09 to 1.65 for K, from 2.19 to 6.26 for Th and from −3.03 to −1.24 for S."]}, "run_times": {"this_property": ["r²SCAN DFPT Γ-point phonons, permittivity and Born charges with their ground state (9 atoms, 108 k-points, further k-points of its own for the field's response): 35 s on 16 vCPUs (AMD EPYC)."]}}